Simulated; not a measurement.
{"series": "Capture at the (-2/-3) level of defects on a site of La in hexagonal La₂O₃", "what_changes": "the atom that is put in", "about": "These values are gathered from the members' own records, and the series may have further members that aren't given here. A pair of members is compared in the methods that have both. The methods disagree on it if two put it in opposite orders, each by more than any stated margin, and it's otherwise too close to tell if one is within that margin. Signs are counted likewise. A percentage is null where the mean size is within the margin. Agreement between methods doesn't show that they're right.", "quantities": [{"quantity": "the level above the valence band, in eV", "methods_and_checks": ["DFT, in supercells of 120 to 224 sites, with the screened hybrid HSE06, r²SCAN with 1/ε∞ of exact exchange (DD-r²SCAN), the middle-range hybrid HISS and plain r²SCAN. Each has its own band edges and its own curves, along the line between the two charges' minima. A small v is a vacancy. HSE06's levels passed their lab check, missing 55 measured ones, mostly in Si, Ge and GaN, by 0.13 eV on average (10% of the gap), while HISS's and r²SCAN's failed it. HSE06's differences within a host missed by 0.14 eV, nearly their own mean size, its only three in oxides were about 0.4 eV too shallow, and no gate oxide or silicon nitride was checked."], "members": [{"member": "v_La", "note": "-2 is never the stable charge.", "HSE06": 0.96, "DD-r²SCAN": 1.45, "HISS": 1.45, "r²SCAN": 0.36}, {"member": "Cr_La", "note": "-2 is never the stable charge. Its own record has further notes. In Cr_La(-3), Cr has left its site.", "HSE06": 4.73, "DD-r²SCAN": 5.3, "HISS": 5.46}, {"member": "Co_La", "note": "Its own record has further notes. In Co_La(-2), Co has left its site. In Co_La(-3), Co has left its site.", "HSE06": 4.93, "DD-r²SCAN": 5.57, "HISS": 5.64, "r²SCAN": 4.12}, {"member": "Ni_La", "note": "Its own record has further notes. In Ni_La(-2), Ni has left its site. In Ni_La(-3), Ni has left its site.", "HSE06": 4.48, "DD-r²SCAN": 5.21, "HISS": 5.32, "r²SCAN": 3.4}, {"member": "Zn_La", "note": "-2 is never the stable charge.", "HSE06": 4.22, "DD-r²SCAN": 4.94, "HISS": 4.99, "r²SCAN": 3.64}, {"member": "Ge_La", "note": "-2 is never the stable charge. Its own record has further notes. In Ge_La(-3), Ge has left its site.", "HSE06": 4.17, "DD-r²SCAN": 4.71, "HISS": 4.8, "r²SCAN": 3.47}, {"member": "Sn_La", "note": "-2 is never the stable charge. Its own record has further notes. The search for starts, in HSE06 or r²SCAN, met a state well under its own lowest Sn_La(-3), at this charge or another, in which the host had rearranged further or another defect had formed. That state wasn't taken as a start.", "HSE06": 4.21, "DD-r²SCAN": 4.76, "HISS": 4.82, "r²SCAN": 3.57}], "agreement": {"margin": 0.03, "all methods": {"on_each_member's_sign": {"agree": 7, "disagree": 0}, "on_each_pair's_order": {"agree": 16, "disagree": 3, "too_close_to_tell": 2}}, "DD-r²SCAN against HSE06": {"on_each_member's_sign": {"agree": 7, "disagree": 0}, "on_each_pair's_order": {"agree": 20, "disagree": 0, "too_close_to_tell": 1}, "mean_difference": 0.606, "mean_absolute_difference_as_percent_of_the_mean_size": 15.3, "mean_absolute_difference_in_changes_between_members_as_percent_of_their_mean_size": 8.8}, "HISS against HSE06": {"on_each_member's_sign": {"agree": 7, "disagree": 0}, "on_each_pair's_order": {"agree": 19, "disagree": 0, "too_close_to_tell": 2}, "mean_difference": 0.683, "mean_absolute_difference_as_percent_of_the_mean_size": 17.3, "mean_absolute_difference_in_changes_between_members_as_percent_of_their_mean_size": 11.1}, "r²SCAN against HSE06": {"on_each_member's_sign": {"agree": 6, "disagree": 0}, "on_each_pair's_order": {"agree": 11, "disagree": 3, "too_close_to_tell": 1}, "mean_difference": -0.735, "mean_absolute_difference_as_percent_of_the_mean_size": 19.2, "mean_absolute_difference_in_changes_between_members_as_percent_of_their_mean_size": 15.3}}}, {"quantity": "the mean of the two charges' relaxation energies, in eV", "methods_and_checks": ["DFT, in supercells of 120 to 224 sites, with the screened hybrid HSE06, r²SCAN with 1/ε∞ of exact exchange (DD-r²SCAN), the middle-range hybrid HISS and plain r²SCAN. Each has its own band edges and its own curves, along the line between the two charges' minima. A small v is a vacancy. These missed their lab check: 20 in HSE06, mostly in GaN, were too large by 0.17 eV on average (53% of their mean), as an offset and not a factor, though changes within a host were good to 28%."], "members": [{"member": "v_La", "note": "-2 is never the stable charge. HSE06's and r²SCAN's rest on an extended curve.", "HSE06": 1.27, "DD-r²SCAN": 1.27, "HISS": 1.29}, {"member": "Cr_La", "note": "-2 is never the stable charge. Its own record has further notes. In Cr_La(-3), Cr has left its site. HSE06's, DD-r²SCAN's and HISS's rest on an extended curve.", "HSE06": 0.94, "DD-r²SCAN": 0.97, "HISS": 0.97}, {"member": "Co_La", "note": "Its own record has further notes. In Co_La(-2), Co has left its site. In Co_La(-3), Co has left its site. r²SCAN's rests on an extended curve.", "HSE06": 1.06, "DD-r²SCAN": 1.1, "HISS": 1.13}, {"member": "Ni_La", "note": "Its own record has further notes. In Ni_La(-2), Ni has left its site. In Ni_La(-3), Ni has left its site.", "DD-r²SCAN": 1.43, "HISS": 1.49, "r²SCAN": 1.23}, {"member": "Zn_La", "note": "-2 is never the stable charge.", "HSE06": 1.45, "DD-r²SCAN": 1.44, "HISS": 1.55, "r²SCAN": 1.27}, {"member": "Ge_La", "note": "-2 is never the stable charge. Its own record has further notes. In Ge_La(-3), Ge has left its site.", "HSE06": 0.93, "DD-r²SCAN": 0.94, "HISS": 0.97}, {"member": "Sn_La", "note": "-2 is never the stable charge. Its own record has further notes.", "HSE06": 0.96, "DD-r²SCAN": 0.98, "HISS": 1.01, "r²SCAN": 0.88}]}, {"quantity": "the classical barrier to capturing an electron, in eV, where the level is in the gap and the curves give one under 2.5", "methods_and_checks": ["DFT, in supercells of 120 to 224 sites, with the screened hybrid HSE06, r²SCAN with 1/ε∞ of exact exchange (DD-r²SCAN), the middle-range hybrid HISS and plain r²SCAN. Each has its own band edges and its own curves, along the line between the two charges' minima. A small v is a vacancy. These missed their lab check: half of 16 in HSE06 were 0.12 to 2.3 eV where the measured activation energy is under 0.09, so a high one doesn't show that the real capture is slow."], "members": [{"member": "v_La", "note": "-2 is never the stable charge."}, {"member": "Cr_La", "note": "-2 is never the stable charge. Its own record has further notes. In Cr_La(-3), Cr has left its site. DD-r²SCAN's rests on an extended curve.", "HSE06": 0.06, "DD-r²SCAN": 0.02, "HISS": 0.09}, {"member": "Co_La", "note": "Its own record has further notes. In Co_La(-2), Co has left its site. In Co_La(-3), Co has left its site.", "DD-r²SCAN": 0.09}, {"member": "Ni_La", "note": "Its own record has further notes. In Ni_La(-2), Ni has left its site. In Ni_La(-3), Ni has left its site.", "r²SCAN": 0.06}, {"member": "Zn_La", "note": "-2 is never the stable charge. r²SCAN's rests on an extended curve.", "HSE06": 0.03, "DD-r²SCAN": 0.01, "HISS": 0.06, "r²SCAN": 0.09}, {"member": "Ge_La", "note": "-2 is never the stable charge. Its own record has further notes. In Ge_La(-3), Ge has left its site.", "HSE06": 0.0, "DD-r²SCAN": 0.03, "HISS": 0.0, "r²SCAN": 0.0}, {"member": "Sn_La", "note": "-2 is never the stable charge. Its own record has further notes.", "HSE06": 0.0, "DD-r²SCAN": 0.02, "HISS": 0.0, "r²SCAN": 0.02}]}, {"quantity": "the classical barrier to capturing a hole, in eV, where the level is in the gap and the curves give one under 2.5", "methods_and_checks": ["DFT, in supercells of 120 to 224 sites, with the screened hybrid HSE06, r²SCAN with 1/ε∞ of exact exchange (DD-r²SCAN), the middle-range hybrid HISS and plain r²SCAN. Each has its own band edges and its own curves, along the line between the two charges' minima. A small v is a vacancy. These missed their lab check: half of 16 in HSE06 were 0.12 to 2.3 eV where the measured activation energy is under 0.09, so a high one doesn't show that the real capture is slow."], "members": [{"member": "v_La", "note": "-2 is never the stable charge. HSE06's, DD-r²SCAN's, HISS's and r²SCAN's rest on an extended curve.", "HSE06": 0.0, "DD-r²SCAN": 0.04, "HISS": 0.02, "r²SCAN": 0.04}, {"member": "Cr_La", "note": "-2 is never the stable charge. Its own record has further notes. In Cr_La(-3), Cr has left its site. HSE06's is over 2.5."}, {"member": "Co_La", "note": "Its own record has further notes. In Co_La(-2), Co has left its site. In Co_La(-3), Co has left its site. HSE06's is over 2.5."}, {"member": "Ni_La", "note": "Its own record has further notes. In Ni_La(-2), Ni has left its site. In Ni_La(-3), Ni has left its site. HSE06's and r²SCAN's rest on an extended curve."}, {"member": "Zn_La", "note": "-2 is never the stable charge."}, {"member": "Ge_La", "note": "-2 is never the stable charge. Its own record has further notes. In Ge_La(-3), Ge has left its site. HSE06's is over 2.5."}, {"member": "Sn_La", "note": "-2 is never the stable charge. Its own record has further notes. HSE06's is over 2.5."}]}]}